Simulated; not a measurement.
{"formula": "SrCl2·6H2O", "space_group": "P321", "property": "lattice thermal conductivity", "of": {"temperature_K": 300}, "method": {"name": "the phonons' Boltzmann equation with three-phonon, four-phonon and isotope scattering, and wave-like tunnelling between branches, on forces from r²SCAN+rVV10", "program": "The DFT code, phono3py 4.13 and FourPhonon 1.3, with our own scripts for the force constants", "known_error": "In our tests near 300 K, some in PBEsol, crystals that were too anharmonic for this method or had imaginary modes came out at 0.3 to 4 times the measured value."}, "notes": ["An element's sites are numbered in the order in which the structure lists them.", "Wavevectors q are in the reciprocal axes of the conventional cell.", "The remaining notes are on the crystal's structure and ground state.", "The gap in r²SCAN+rVV10 is typically 20 to 30% too narrow, by our tests."], "caution": "Some of these results are doubtful; see the notes after them.", "structure": {"cell": {"a": 7.886, "c": 4.013}, "sites": [["Sr", "1a", 0, 0, 0], ["O", "3e", 0.3245, 0, 0], ["O", "3f", 0.7768, 0, 0.5], ["H", "6g", 0.0981, 0.4472, 0.0998], ["H", "6g", 0.1129, 0.7576, 0.5185], ["Cl", "2d", "1/3", "2/3", 0.4273]], "relaxed_in": "r²SCAN+rVV10", "starting_structure": "a measured one from the Crystallography Open Database"}, "values": {"conductivity_W_per_m_K": null}, "ground_state": {"method": "r²SCAN+rVV10", "program": "dft", "energy_above_hull_meV_per_atom": 0, "magnetic_order": "none"}, "notes_on_the_results": {"notes": ["The conductivity isn't settled, since the calculation gives its phonons a mean width of 45.3% of their frequencies, counting none as over 100%, which is too wide for the method, whose limit is 8%. That width may be the method's error, since the crystal has stiff bonds, with phonons up to 3667 cm⁻¹, and where such bonds swing, as in a molecular ion, this method can overstate four-phonon scattering. Without four-phonon scattering, whose calculated rates are unsure once they are so high, the mean width would be 4.9%. The fitted force constants give no imaginary phonon.", "Much of the heat would pass by tunnelling between modes, which this method overestimates in a crystal of weakly bound layers, chains or molecules. The solution itself came to 1.86 W/(m K), as a mean over directions. That and the figures below may be far off, and count as no values. In our tests, crystals that were too anharmonic mostly came out at 0.4 to 0.9 times their measured conductivities, but CuI at 4 times. The force constants were fitted to the forces in 68 randomly displaced supercells, with Born charges found by perturbation theory with r²SCAN.", "By direction, the solution came to 2.25 W/(m K) in the plane of a and b, and 1.09 along c. The lowest isn't settled, since much of it is tunnelling between modes, which this method overestimates across weakly bound layers or chains. The middle principal value, 2.25, may be too high, since 91% of it is tunnelling between modes, which this method overestimates across weakly bound chains or molecules.", "The heat capacity is 2.29 MJ/(m³ K). In displacements as large as classical thermal motion's, the cubic forces are 20% of the harmonic ones. The strongest bonds set that figure, which says little of a loosely held atom. Over all the modes, most of which carry little heat, the phonons' widths are on average 45.3% of their frequencies, and would be 4.9% without four-phonon scattering. Four-phonon collisions make 62% of the scattering of those that carry the heat.", "Half of the heat is carried by phonons below 42 cm⁻¹, and nine tenths below 94, in a spectrum that reaches 3667 and whose widest gap runs from 1652 to 3484. Half is carried by free paths of over 5.0 nm, in modes that hold 0.49% of the heat capacity. Half is carried by phonons that are faster than 2.2 km/s, and half by those that live longer than 1.8 ps. These medians follow whichever modes still carry the heat, so more scattering can raise them.", "By frequency, in steps of 20 cm⁻¹ from zero, the shares of the heat are 8, 41, 33, 7, 2, 1, 2, 1 and 0%, with 5% above 180. By branch, counted from the lowest at each wavevector, the first 6 carry 20, 29, 38, 1, 1 and 1%, and the other 57 together 10%.", "These are the 8 modes with the largest shares of the heat on this mesh of 275 wavevectors, each with its number of equivalent wavevectors, its frequency, speed and lifetime, and their joint share: branch 3 at q = (0, 0, 1/11), ×2, 30 cm⁻¹, 3.8 km/s, 13 ps, 15.2%; branch 2 at q = (1/5, 0, 0), ×6, 24 cm⁻¹, 2.2 km/s, 4.9 ps, 7.3%; branch 3 at q = (1/5, 0, 1/11), ×6, 52 cm⁻¹, 3.5 km/s, 2.4 ps, 6.9%; branch 3 at q = (1/5, 0, 0), ×6, 43 cm⁻¹, 4.0 km/s, 1.2 ps, 6.1%; branch 3 at q = (0, 1/5, 1/11), ×6, 51 cm⁻¹, 3.6 km/s, 1.9 ps, 5.8%; branch 1 at q = (1/5, 0, 0), ×6, 19 cm⁻¹, 1.9 km/s, 3.6 ps, 3.9%; branch 2 at q = (0, 1/5, 1/11), ×6, 30 cm⁻¹, 2.4 km/s, 2.6 ps, 3.8%; branch 1 at q = (1/5, 0, 1/11), ×6, 24 cm⁻¹, 1.9 km/s, 3.5 ps, 3.2%. The modes nearest Γ also stand for the longer waves that the mesh misses, so their shares, and those of the lowest frequencies, depend on the mesh. The four-phonon rates are sampled at random, so the lifetime and share of a mode that is scattered mostly that way can be far off.", "It would be 43% higher without four-phonon scattering, the same with one isotope of each element, and the same by relaxation times. Tunnelling between modes gives 86% of it, or 1.6 W/(m K), which is left out of the shares of the heat above. Our own correction for the longest sound waves, which phono3py's mesh samples poorly, gives 3% of the conductivity. In grains of 100 nm, whose walls scatter every phonon, it is 1.83 W/(m K), or 98% as much. Of the heat in those grains, tunnelling aside, half is carried below 43 cm⁻¹ and nine tenths below 107, and the lowest three branches carry 86%. Tunnelling isn't calculated again for the mean values without four-phonon scattering, with one isotope of each element and in grains, but is held at 1.6 W/(m K).", "By the fitted force constants, the lowest optical mode at Γ is 75 cm⁻¹, moving the atoms mostly along c, with 55% of its kinetic energy on Cl, 28% on Sr and 15% on O (11% on O2); and the lowest mode of the waves that double the cell, at M, is 36 cm⁻¹, moving the atoms mostly perpendicular to c, with 47% of its kinetic energy on Sr, 33% on O (18% on O2 and 14% on O1) and 16% on Cl. Under 40 cm⁻¹ the fit can be off by tens of cm⁻¹, and can hide a weak instability.", "At 300 K its phonons are strongly damped. Heat then also shifts their frequencies, which is left out, and can change the value by a third or more. The widths and the four-phonon share may be too high, and the conductivity too low, since the crystal has stiff bonds, with phonons up to 3667 cm⁻¹, and where such bonds swing, as in a molecular ion, this method can overstate four-phonon scattering. Hydrogen's zero-point motion is large, and its effect on the force constants is left out. In our test, r²SCAN gave LiH 1.5 times its measured conductivity, and NaH 3 times a pressed pellet's.", "A separate calculation of its harmonic spectrum, by frozen waves, found no imaginary mode at its own wavevectors."]}, "run_times": {"this_property": ["Drawing of randomly displaced supercells: 2 s on 4 vCPUs (Intel Xeon).", "r²SCAN+rVV10 single point, 72 runs: from 7 s (63 atoms, 2×2×2 k-mesh) to 18 s (105 atoms, 2×2×2 k-mesh) on 16 vCPUs (AMD EPYC), summing to 12 min.", "r²SCAN DFPT permittivity and Born charges with their ground state (21 atoms, 45 k-points, further k-points of its own for the field's response): 10 s on 16 vCPUs (AMD EPYC).", "phono3py and FourPhonon, phonon Boltzmann transport with three-phonon scattering and randomly sampled four-phonon processes, after a fit of force constants to given forces (21 atoms, 275 three-phonon q-points): 4.0 min on 16 vCPUs (Intel Xeon).", "Together these used 4.3 vCPU-hours."]}}